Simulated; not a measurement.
{"formula": "ZnFe2O4", "space_group": "Fd-3m", "property": "the optical frequencies, with the atoms that move in each", "method": {"name": "lattice dynamics at Γ, starting from the crystal as relaxed in r²SCAN", "program": "our DFT code", "run_in": "r²SCAN", "as_run": ["Our DFT code calculated the vibrations at Γ from displacements in r²SCAN, for the relaxed crystal, in its magnetic order and averaged over that order's domains."], "in_general": "The harmonic frequencies at the zone centre of the primitive cell are calculated in the ground state's own method and magnetic order, for a metal or an insulator. They leave out the longitudinal shift, anharmonicity and the rest of the zone, so they can't show that a crystal is stable. Against 15 or more crystals' measurements, r²SCAN's and HSE06's highest frequency was typically 2 or 3% off, more if soft. Our DFT code gives the force constants, or VASP the forces on displaced atoms, from which our own scripts take them. The scripts impose the crystal's symmetry and the acoustic sum rule, and find the modes."}, "notes": ["Our DFT code calculated the vibrations at Γ from displacements in r²SCAN, for the relaxed crystal, in its magnetic order and averaged over that order's domains."], "structure": {"origin_choice": 2, "cell": {"a": 8.423}, "sites": [["Zn", "8a", 0.125, 0.125, 0.125], ["Fe", "16d", 0.5, 0.5, 0.5], ["O", "32e", 0.2603, 0.2603, 0.2603]], "relaxed_in": "r²SCAN", "starting_structure": "a measured one from the Crystallography Open Database"}, "values": {"lowest_optical_vibration_at_Γ_in_cm⁻¹": 105, "highest_vibration_at_Γ_without_the_longitudinal_shift_in_cm⁻¹": 651}, "notes_on_the_results": {"notes": ["Optical vibrations at Γ in cm⁻¹, each with the element that has the largest share of its kinetic energy: 105 (×3, 96% Fe), 158 (×3, 49% Zn), 174 (×3, 94% Zn), 196 (×2, 99% Fe), 299 (×3, 46% O), 307 (×3, 100% O), 336 (×3, 59% Fe), 344 (×2, 100% O), 345 (×3, 96% O), 398 (94% Fe), 428 (×3, 95% O), 475 (×2, 99% O), 508 (×3, 85% O), 558 (×3, 99% O), 629 (94% O), 651 (100% O). In a polar crystal these are the transverse frequencies.", "Each element's frequency in cm⁻¹, if one of its atoms moved in every primitive cell, all in step, with the other atoms held, as a root mean square over sites and directions: Zn 198, Fe 248 and O 432. The root mean square of all the frequencies at Γ, with the three acoustic ones as zero, is 360 cm⁻¹."]}, "run_times": {"this_calculation": ["Our DFT code, r²SCAN finite-difference Γ-point phonons with their ground state (28 atoms, 72 k-points, spin-polarised): 13 min on 16 vCPUs (Intel Xeon)."]}}